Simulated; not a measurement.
{"formula": "CuFeICl3", "space_group": "P1", "property": "band gap", "method": {"name": "HSE06, without phonons or spin–orbit coupling, but for the values that name the coupling", "program": "dft", "known_error": "In our tests on 44 magnetic insulators of 3d metals, HSE06 missed the measured gap, mostly an edge of absorption, by 0.7 eV on average, and was usually too wide."}, "notes": ["Whether the gap is direct is judged in the zone of the magnetic cell, which is twice as large as the crystal's primitive cell and folds its bands.", "That is with the moments along c, and is only an estimate, since a magnet's band edges may be other states in the two methods.", "The remaining notes are on the crystal's structure and ground state.", "r²SCAN binds monovalent Cu in halides too weakly against divalent Cu and the metal, by 0.3 to 0.5 eV for each Cu atom in our tests against measurement. So it makes the real CuCl, CuBr and CuI unstable, and halides with less Cu too stable.", "r²SCAN+U+rVV10 can choose the wrong magnetic order, or give one to a crystal that really has none."], "structure": {"cell": {"a": 5.465, "b": 5.641, "c": 6.42, "alpha": 67.21, "beta": 65.33, "gamma": 90.81}, "sites": [["Cu", "1a", 0, 0, 0], ["Fe", "1a", 0.2652, 0.7787, 0.4825], ["I", "1a", 0.8539, 0.3895, 0.744], ["Cl", "1a", 0.1316, 0.1093, 0.2524], ["Cl", "1a", 0.3662, 0.8846, 0.7429], ["Cl", "1a", 0.6203, 0.661, 0.2371]], "relaxed_in": "r²SCAN+U+rVV10 (U = 2.5 eV on Fe)", "starting_structure": "a calculated one from the Open Quantum Materials Database"}, "values": {"band_gap_eV": 1.96, "gap_type": "indirect", "least_direct_gap_eV": 2.09, "band_gap_with_spin_orbit_eV": 1.94, "sizes_of_the_largest_moments_within_atomic_spheres_μB": {"Fe": 3.87, "Cl": 0.13, "I": 0.13}}, "ground_state": {"method": "r²SCAN+U+rVV10", "program": "dft", "energy_above_hull_meV_per_atom": 109, "band_gap_eV": 1.05, "band_gap_with_spin_orbit_eV": 1.02, "magnetic_order": "antiferromagnetic"}, "notes_on_the_results": {"notes": ["The gap with spin–orbit coupling is HSE06's, less the 0.02 eV that the coupling takes from the gap in r²SCAN+U+rVV10 on this structure."]}, "run_times": {"this_property": ["HSE06 single point with band energies (12 atoms, 24 k-points, bands at 5 k-points, spin-polarised): 52 s on 16 vCPUs (Intel Xeon)."]}}